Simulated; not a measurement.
{"material": "amorphous Hf₀.₇Al₀.₃O₁.₃₅N₀.₃₄ on InP", "family": "amorphous insulators on silicon, germanium and other cubic channels", "design": {"channel": "InP", "host": "Hf", "guest": "Al", "share": 0.3, "nitrogen": 0.2}, "what": "one periodic stack of amorphous Hf₀.₇Al₀.₃O₁.₃₅N₀.₃₄ and InP(001), with two interfaces", "formula": "Al17Hf39In48N21O84P40", "method": "A stack is periodic, with two abrupt interfaces on InP(001), and has no native oxide, interlayer, hydrogen or fixed charge. Both of the channel's faces end in In. The insulator has just enough extra anions to take the electrons of the faces' cut bonds. The insulator was melted and quenched between the faces by the learned potential PET-MAD, with every mass set to 25 u, under restraints that keep the channel whole, its back bonds free of anions, the anions apart and the film unpolarised. Then r²SCAN relaxed it for up to about eight steps at one k-point, with the channel's inner planes held, and lined up the two sides by the potentials at their atoms. The insulator's edges are medians over 6 cells of the glass alone, which PET-MAD quenched and r²SCAN relaxed. They are from PBE0 with 1/ε∞ of exact exchange, in one snapshot of PET-MAD's zero-point and 300 K vibrations. The channel's edges are HSE06's at r²SCAN's lattice, with the valence edge raised as spin–orbit coupling raises r²SCAN's. The code is our DFT code, but for the channel's lattice and spin–orbit shift and the glass's ε∞, which are VASP's.", "check_against_measurements": {"summary": "This method failed its check, against internal photoemission from one group on 12 channels and photoemission from seven groups on silicon. Between channels, a change in the insulator's conduction edge over the channel's valence edge was 0.68 eV off (root mean square), where 0.5 was allowed and predicting no change gives 0.70. A change of insulator was 0.69 eV off for electrons, against 0.64, and 0.87 for holes, against 0.92. Without silica, both were about twice as far off as predicting no change. Against internal photoemission, the conduction edges of insulators other than silica lay 0.5 eV too low on silicon, on average, and 0.5 eV too high on germanium. Barriers for holes were 0.7 eV too high on average, and Al₂O₃'s and HfO₂'s on silicon 0.9 to 2.3 eV too high. Nine of the alloy channels weren't compared, SiGe among them. The channel's gap, which the barrier for electrons subtracts, is unchecked, as are the density, the permittivity and the bonds.", "properties": {}}, "caveats": ["The potential feels no long-range field, and it sets where the ions near the interface end up, and so the interface's dipole. Melting eight pairs again in r²SCAN moved their mean barriers by up to 0.7 eV, and the standard errors leave that out.", "A stack has a gap if r²SCAN gives it over 0.3 eV at its one k-point. The others are averaged in, and the mean is unsound if they are the majority.", "By our own rule, a cell is partly crystallised if its cations' strongest Bragg peak is over half a perfect crystal's. Glassy ones have 0.15 to 0.4 of it, and some lie between.", "The hybrid's gaps of these glasses can miss those of real films by about 2 eV either way. Silica's is 9.9 eV against a measured 8.9 (Afanas'ev and Stesmans, 2000)."], "this_stack": {"electron_barrier_ev": 2.628, "hole_barrier_ev": 0.943, "r2scan_gap_at_one_k_point_ev": 1.58}, "mean_of_all_stacks": {"electron_barrier_ev": 2.353, "hole_barrier_ev": 1.218, "percent_with_a_gap": 90.0}, "partly_crystallised": false, "strongest_bragg_peak_of_the_cations": 0.178, "mean_atom_of_the_channel_faces": {"bonds_to_insulator_anions": 2.188, "bonds_to_insulator_cations": 0.25, "bonds_along_the_face": 0.0, "share_with_under_four_bonds": 0.125}, "largest_force_left_ev_angstrom": 0.08, "quench_ps": 13.8, "structure_from_learned_potential": {"lattice_angstrom": [[11.81, 0.0, 0.0], [0.0, 11.81, 0.0], [0.0, 0.0, 32.295]], "sites_fractional": [["In", 0.9821, 0.0012, 0.4504], ["In", 0.3004, 0.2545, 0.4609], ["In", 0.0122, 0.491, 0.4483], ["In", 0.2894, 0.7611, 0.4661], ["In", 0.4947, 0.9854, 0.454], ["In", 0.7298, 0.3244, 0.4749], ["In", 0.4786, 0.4916, 0.4478], ["In", 0.7666, 0.7649, 0.474], ["P", 0.1437, 0.3608, 0.4102], ["P", 0.3808, 0.1205, 0.4074], ["P", 0.131, 0.871, 0.4183], ["P", 0.3763, 0.64, 0.4085], ["P", 0.6246, 0.3768, 0.4082], ["P", 0.8624, 0.1525, 0.4172], ["P", 0.6416, 0.8726, 0.4144], ["P", 0.8751, 0.6323, 0.4177], ["In", 0.9991, 0.2487, 0.3664], ["In", 0.2448, 0.9965, 0.3662], ["In", 0.0034, 0.7525, 0.3678], ["In", 0.251, 0.5024, 0.365], ["In", 0.5016, 0.2474, 0.3632], ["In", 0.7544, 0.01, 0.3684], ["In", 0.5115, 0.7603, 0.3655], ["In", 0.7551, 0.5065, 0.366], ["P", 0.125, 0.125, 0.32], ["P", 0.375, 0.375, 0.32], ["P", 0.125, 0.625, 0.32], ["P", 0.375, 0.875, 0.32], ["P", 0.625, 0.125, 0.32], ["P", 0.875, 0.375, 0.32], ["P", 0.625, 0.625, 0.32], ["P", 0.875, 0.875, 0.32], ["In", 0.0, 0.0, 0.2743], ["In", 0.25, 0.25, 0.2743], ["In", 0.0, 0.5, 0.2743], ["In", 0.25, 0.75, 0.2743], ["In", 0.5, 0.0, 0.2743], ["In", 0.75, 0.25, 0.2743], ["In", 0.5, 0.5, 0.2743], ["In", 0.75, 0.75, 0.2743], ["P", 0.125, 0.375, 0.2286], ["P", 0.375, 0.125, 0.2286], ["P", 0.125, 0.875, 0.2286], ["P", 0.375, 0.625, 0.2286], ["P", 0.625, 0.375, 0.2286], ["P", 0.875, 0.125, 0.2286], ["P", 0.625, 0.875, 0.2286], ["P", 0.875, 0.625, 0.2286], ["In", 0.0, 0.25, 0.1828], ["In", 0.25, 0.0, 0.1828], ["In", 0.0, 0.75, 0.1828], ["In", 0.25, 0.5, 0.1828], ["In", 0.5, 0.25, 0.1828], ["In", 0.75, 0.0, 0.1828], ["In", 0.5, 0.75, 0.1828], ["In", 0.75, 0.5, 0.1828], ["P", 0.125, 0.125, 0.1371], ["P", 0.375, 0.375, 0.1371], ["P", 0.125, 0.625, 0.1371], ["P", 0.375, 0.875, 0.1371], ["P", 0.625, 0.125, 0.1371], ["P", 0.875, 0.375, 0.1371], ["P", 0.625, 0.625, 0.1371], ["P", 0.875, 0.875, 0.1371], ["In", 0.0045, 0.9984, 0.0903], ["In", 0.2522, 0.2471, 0.0895], ["In", 0.0094, 0.4878, 0.0907], ["In", 0.2478, 0.755, 0.0899], ["In", 0.5023, 0.9984, 0.0931], ["In", 0.757, 0.2465, 0.0891], ["In", 0.5036, 0.4949, 0.0901], ["In", 0.756, 0.7448, 0.0941], ["P", 0.1229, 0.3589, 0.0392], ["P", 0.391, 0.1261, 0.0455], ["P", 0.1362, 0.8902, 0.0401], ["P", 0.3815, 0.6321, 0.046], ["P", 0.6321, 0.3666, 0.0399], ["P", 0.8849, 0.1211, 0.0403], ["P", 0.6318, 0.8729, 0.0509], ["P", 0.8796, 0.6163, 0.0481], ["In", 0.0337, 0.2017, 0.9847], ["In", 0.3057, 0.0044, 0.9902], ["In", 0.9976, 0.7524, 0.0071], ["In", 0.2726, 0.4813, 0.0061], ["In", 0.5114, 0.2326, 0.9903], ["In", 0.76, 0.9808, 0.0019], ["In", 0.5223, 0.7508, 0.0006], ["In", 0.7199, 0.5353, 0.004], ["N", 0.6595, 0.0523, 0.7143], ["Hf", 0.8242, 0.5366, 0.8453], ["N", 0.348, 0.7439, 0.7149], ["N", 0.8888, 0.8998, 0.5779], ["O", 0.1853, 0.9669, 0.7249], ["O", 0.6001, 0.7661, 0.6975], ["Hf", 0.6395, 0.8975, 0.7373], ["O", 0.2376, 0.6278, 0.5012], ["Hf", 0.8381, 0.8556, 0.8039], ["O", 0.0492, 0.7495, 0.7166], ["O", 0.4944, 0.657, 0.6389], ["Al", 0.5754, 0.1558, 0.8984], ["Al", 0.5545, 0.1615, 0.7145], ["Hf", 0.3047, 0.2657, 0.7073], ["N", 0.3713, 0.3981, 0.4917], ["Al", 0.5432, 0.9404, 0.9309], ["Hf", 0.9013, 0.7268, 0.5881], ["Al", 0.156, 0.0545, 0.6813], ["Hf", 0.4757, 0.6024, 0.6998], ["Hf", 0.7226, 0.561, 0.5368], ["O", 0.3209, 0.2568, 0.6419], ["O", 0.5158, 0.0921, 0.9474], ["Al", 0.3883, 0.6216, 0.6019], ["O", 0.0973, 0.2684, 0.8651], ["O", 0.1723, 0.9909, 0.5608], ["O", 0.4776, 0.2799, 0.5841], ["O", 0.5798, 0.4637, 0.6874], ["Al", 0.4154, 0.4104, 0.9329], ["O", 0.878, 0.7173, 0.6475], ["Hf", 0.2355, 0.2062, 0.8926], ["Al", 0.0379, 0.1398, 0.8431], ["O", 0.6301, 0.8332, 0.6038], ["Hf", 0.8253, 0.9987, 0.9041], ["Hf", 0.1315, 0.8809, 0.8381], ["O", 0.2899, 0.3687, 0.9051], ["N", 0.396, 0.8801, 0.4969], ["O", 0.2686, 0.8531, 0.8061], ["Al", 0.5459, 0.7984, 0.6478], ["O", 0.9017, 0.7682, 0.9521], ["O", 0.3706, 0.6112, 0.8236], ["N", 0.3332, 0.4933, 0.7088], ["N", 0.141, 0.0463, 0.8669], ["O", 0.845, 0.9191, 0.4846], ["O", 0.8789, 0.4989, 0.6776], ["O", 0.673, 0.9162, 0.7986], ["O", 0.0813, 0.7205, 0.845], ["Hf", 0.5045, 0.4007, 0.5388], ["O", 0.2124, 0.2971, 0.5609], ["O", 0.4178, 0.7278, 0.5665], ["O", 0.6219, 0.2665, 0.5217], ["O", 0.9011, 0.1227, 0.8632], ["Al", 0.8907, 0.4522, 0.7296], ["O", 0.859, 0.6741, 0.5292], ["O", 0.5792, 0.2303, 0.8487], ["N", 0.8239, 0.0707, 0.6461], ["O", 0.9833, 0.5302, 0.8136], ["Hf", 0.0062, 0.9079, 0.7289], ["O", 0.0483, 0.9601, 0.6632], ["O", 0.9344, 0.5917, 0.7397], ["O", 0.4013, 0.0634, 0.5763], ["O", 0.9437, 0.0382, 0.9476], ["O", 0.0806, 0.5918, 0.6635], ["O", 0.8438, 0.6945, 0.8086], ["Hf", 0.9714, 0.4294, 0.5533], ["O", 0.6137, 0.4814, 0.579], ["O", 0.9056, 0.3653, 0.8448], ["O", 0.6084, 0.4808, 0.4963], ["O", 0.762, 0.3997, 0.7432], ["Al", 0.6065, 0.8908, 0.8483], ["O", 0.0297, 0.1155, 0.6001], ["Hf", 0.5398, 0.8147, 0.543], ["Hf", 0.0545, 0.3746, 0.8134], ["O", 0.7604, 0.8732, 0.8649], ["Hf", 0.0374, 0.671, 0.7827], ["Hf", 0.8485, 0.2755, 0.8951], ["N", 0.1896, 0.1165, 0.9514], ["O", 0.5276, 0.3038, 0.9213], ["O", 0.9443, 0.0961, 0.7241], ["N", 0.4711, 0.4051, 0.8115], ["N", 0.0135, 0.8795, 0.7914], ["O", 0.5113, 0.7864, 0.8236], ["Hf", 0.0985, 0.1668, 0.5455], ["Hf", 0.3782, 0.7526, 0.7824], ["N", 0.365, 0.4772, 0.5766], ["O", 0.1073, 0.5313, 0.5741], ["N", 0.1948, 0.612, 0.7663], ["O", 0.0671, 0.7579, 0.5959], ["Al", 0.3262, 0.3288, 0.5951], ["N", 0.7052, 0.9219, 0.945], ["N", 0.7523, 0.3217, 0.6271], ["O", 0.9578, 0.2618, 0.5433], ["Al", 0.0287, 0.2096, 0.7403], ["O", 0.7424, 0.4099, 0.8918], ["Hf", 0.732, 0.9801, 0.6065], ["Hf", 0.2681, 0.5308, 0.8777], ["Hf", 0.7381, 0.7353, 0.9209], ["N", 0.829, 0.8968, 0.7356], ["N", 0.3014, 0.3052, 0.7674], ["N", 0.4089, 0.864, 0.9622], ["Hf", 0.3161, 0.0154, 0.5272], ["O", 0.9992, 0.3572, 0.7475], ["Al", 0.8114, 0.0468, 0.703], ["Hf", 0.8714, 0.2008, 0.6059], ["O", 0.6712, 0.6285, 0.872], ["O", 0.0513, 0.1949, 0.7935], ["O", 0.9675, 0.3557, 0.6117], ["N", 0.3997, 0.1169, 0.7094], ["N", 0.6403, 0.7052, 0.515], ["Al", 0.1333, 0.6287, 0.6146], ["O", 0.5921, 0.0783, 0.6094], ["O", 0.5582, 0.008, 0.8785], ["O", 0.2688, 0.6489, 0.6321], ["Hf", 0.5605, 0.1234, 0.5494], ["O", 0.7291, 0.1522, 0.9097], ["Al", 0.8536, 0.4375, 0.6313], ["Hf", 0.2837, 0.733, 0.9463], ["Hf", 0.6091, 0.4287, 0.7611], ["Hf", 0.0918, 0.9855, 0.9229], ["O", 0.3438, 0.6969, 0.8919], ["Hf", 0.5873, 0.3951, 0.8633], ["O", 0.1447, 0.1948, 0.7032], ["O", 0.2161, 0.133, 0.4982], ["O", 0.1227, 0.6944, 0.9664], ["N", 0.6493, 0.6565, 0.9671], ["O", 0.9438, 0.2935, 0.9424], ["O", 0.1751, 0.8379, 0.9112], ["O", 0.517, 0.5821, 0.7587], ["O", 0.3207, 0.557, 0.9492], ["Hf", 0.5036, 0.667, 0.8679], ["Hf", 0.0266, 0.7097, 0.9074], ["O", 0.08, 0.4353, 0.5036], ["Hf", 0.2188, 0.6285, 0.7043], ["O", 0.5569, 0.2617, 0.7547], ["O", 0.8512, 0.5354, 0.5877], ["O", 0.2069, 0.4474, 0.8271], ["O", 0.124, 0.5709, 0.8998], ["O", 0.834, 0.4409, 0.5087], ["Hf", 0.2361, 0.4857, 0.529], ["Al", 0.8697, 0.9924, 0.5314], ["O", 0.787, 0.0977, 0.5611], ["Hf", 0.4289, 0.0995, 0.6398], ["O", 0.6155, 0.9711, 0.5325], ["O", 0.9752, 0.8913, 0.8853], ["O", 0.3535, 0.1776, 0.8532], ["O", 0.5403, 0.2309, 0.6653], ["O", 0.3989, 0.3695, 0.9846], ["Hf", 0.4344, 0.2441, 0.8035], ["Al", 0.9511, 0.6407, 0.6867], ["O", 0.2712, 0.0231, 0.6502], ["O", 0.5682, 0.8039, 0.9], ["O", 0.994, 0.0573, 0.5125], ["O", 0.6865, 0.4663, 0.8159], ["Hf", 0.326, 0.4796, 0.778], ["O", 0.465, 0.9019, 0.754], ["O", 0.8768, 0.6313, 0.8943], ["Hf", 0.5958, 0.3679, 0.6359], ["Hf", 0.352, 0.9296, 0.7084], ["Hf", 0.0517, 0.941, 0.6025], ["O", 0.4482, 0.1141, 0.5007], ["O", 0.4636, 0.9245, 0.6583], ["O", 0.4688, 0.5022, 0.892]]}, "structure_after_r2scan": {"lattice_angstrom": [[11.81, 0.0, 0.0], [0.0, 11.81, 0.0], [0.0, 0.0, 32.295]], "sites_fractional": [["In", 0.9644, 0.0, 0.4516], ["In", 0.288, 0.2476, 0.4621], ["In", 0.0442, 0.521, 0.4511], ["In", 0.2613, 0.755, 0.4649], ["In", 0.483, 0.9767, 0.4579], ["In", 0.7077, 0.3269, 0.4764], ["In", 0.4609, 0.4914, 0.4482], ["In", 0.753, 0.7585, 0.4744], ["P", 0.1413, 0.3645, 0.4109], ["P", 0.3791, 0.1171, 0.4088], ["P", 0.1178, 0.8751, 0.4182], ["P", 0.3664, 0.643, 0.4084], ["P", 0.6138, 0.3808, 0.4089], ["P", 0.8533, 0.1526, 0.4161], ["P", 0.6327, 0.8698, 0.4152], ["P", 0.8764, 0.6307, 0.4201], ["In", 0.9975, 0.2494, 0.3678], ["In", 0.2429, 0.9958, 0.3668], ["In", 0.9976, 0.7501, 0.368], ["In", 0.2493, 0.4997, 0.3647], ["In", 0.4986, 0.244, 0.364], ["In", 0.7497, 0.0062, 0.3691], ["In", 0.5086, 0.7578, 0.3659], ["In", 0.7563, 0.5059, 0.3677], ["P", 0.125, 0.125, 0.32], ["P", 0.375, 0.375, 0.32], ["P", 0.125, 0.625, 0.32], ["P", 0.375, 0.875, 0.32], ["P", 0.625, 0.125, 0.32], ["P", 0.875, 0.375, 0.32], ["P", 0.625, 0.625, 0.32], ["P", 0.875, 0.875, 0.32], ["In", 0.0, 0.0, 0.2743], ["In", 0.25, 0.25, 0.2743], ["In", 0.0, 0.5, 0.2743], ["In", 0.25, 0.75, 0.2743], ["In", 0.5, 0.0, 0.2743], ["In", 0.75, 0.25, 0.2743], ["In", 0.5, 0.5, 0.2743], ["In", 0.75, 0.75, 0.2743], ["P", 0.125, 0.375, 0.2286], ["P", 0.375, 0.125, 0.2286], ["P", 0.125, 0.875, 0.2286], ["P", 0.375, 0.625, 0.2286], ["P", 0.625, 0.375, 0.2286], ["P", 0.875, 0.125, 0.2286], ["P", 0.625, 0.875, 0.2286], ["P", 0.875, 0.625, 0.2286], ["In", 0.0, 0.25, 0.1828], ["In", 0.25, 0.0, 0.1828], ["In", 0.0, 0.75, 0.1828], ["In", 0.25, 0.5, 0.1828], ["In", 0.5, 0.25, 0.1828], ["In", 0.75, 0.0, 0.1828], ["In", 0.5, 0.75, 0.1828], ["In", 0.75, 0.5, 0.1828], ["P", 0.125, 0.125, 0.1371], ["P", 0.375, 0.375, 0.1371], ["P", 0.125, 0.625, 0.1371], ["P", 0.375, 0.875, 0.1371], ["P", 0.625, 0.125, 0.1371], ["P", 0.875, 0.375, 0.1371], ["P", 0.625, 0.625, 0.1371], ["P", 0.875, 0.875, 0.1371], ["In", 0.0014, 0.0007, 0.0901], ["In", 0.2494, 0.2487, 0.089], ["In", 0.0056, 0.4901, 0.0905], ["In", 0.2455, 0.7561, 0.0902], ["In", 0.5006, 0.9998, 0.0925], ["In", 0.7544, 0.2483, 0.0886], ["In", 0.5023, 0.4947, 0.0898], ["In", 0.7527, 0.7469, 0.0935], ["P", 0.1146, 0.3585, 0.0397], ["P", 0.3829, 0.124, 0.0451], ["P", 0.1302, 0.8884, 0.0407], ["P", 0.3768, 0.6305, 0.0469], ["P", 0.6247, 0.3641, 0.0389], ["P", 0.8783, 0.1198, 0.0404], ["P", 0.6276, 0.8729, 0.05], ["P", 0.8715, 0.6146, 0.048], ["In", 0.0209, 0.2035, 0.9851], ["In", 0.2895, 0.0031, 0.9902], ["In", 0.9893, 0.7507, 0.0072], ["In", 0.2607, 0.4843, 0.0071], ["In", 0.4963, 0.2338, 0.9891], ["In", 0.7565, 0.9795, 0.9995], ["In", 0.5112, 0.7525, 0.0006], ["In", 0.7112, 0.5344, 0.0033], ["N", 0.6315, 0.05, 0.7132], ["Hf", 0.8018, 0.536, 0.8456], ["N", 0.3243, 0.7433, 0.7143], ["N", 0.8631, 0.9009, 0.5789], ["O", 0.1602, 0.9657, 0.7249], ["O", 0.5741, 0.7661, 0.6958], ["Hf", 0.6134, 0.8964, 0.7368], ["O", 0.1786, 0.6072, 0.4882], ["Hf", 0.8128, 0.8536, 0.8031], ["O", 0.0241, 0.7486, 0.7164], ["O", 0.4668, 0.6582, 0.6372], ["Al", 0.5537, 0.1536, 0.898], ["Al", 0.527, 0.1601, 0.7131], ["Hf", 0.2789, 0.2634, 0.7073], ["N", 0.3485, 0.4011, 0.4919], ["Al", 0.5252, 0.9387, 0.9308], ["Hf", 0.878, 0.7271, 0.5885], ["Al", 0.1309, 0.0538, 0.6817], ["Hf", 0.4532, 0.6024, 0.6987], ["Hf", 0.6948, 0.5621, 0.5392], ["O", 0.2922, 0.2547, 0.6416], ["O", 0.4966, 0.0897, 0.9474], ["Al", 0.3621, 0.6188, 0.6001], ["O", 0.0781, 0.2699, 0.8651], ["O", 0.1431, 0.9947, 0.5598], ["O", 0.4476, 0.2753, 0.583], ["O", 0.5544, 0.462, 0.6866], ["Al", 0.3948, 0.4116, 0.9332], ["O", 0.8534, 0.7181, 0.6479], ["Hf", 0.2149, 0.2044, 0.8925], ["Al", 0.0172, 0.1423, 0.8437], ["O", 0.5972, 0.836, 0.6015], ["Hf", 0.8047, 0.9999, 0.9027], ["Hf", 0.1043, 0.8835, 0.8369], ["O", 0.2702, 0.3677, 0.9052], ["N", 0.3647, 0.8768, 0.4966], ["O", 0.2438, 0.8524, 0.8063], ["Al", 0.518, 0.7985, 0.6466], ["O", 0.8904, 0.7685, 0.9531], ["O", 0.3505, 0.6097, 0.8236], ["N", 0.3092, 0.4951, 0.7085], ["N", 0.119, 0.047, 0.8677], ["O", 0.8269, 0.9152, 0.4849], ["O", 0.8561, 0.4985, 0.678], ["O", 0.6479, 0.9158, 0.7979], ["O", 0.0606, 0.7224, 0.8458], ["Hf", 0.4781, 0.4001, 0.5392], ["O", 0.187, 0.3, 0.5595], ["O", 0.3914, 0.7101, 0.5595], ["O", 0.5941, 0.2657, 0.5213], ["O", 0.8813, 0.1262, 0.8644], ["Al", 0.8676, 0.4517, 0.7299], ["O", 0.8367, 0.6713, 0.5298], ["O", 0.5576, 0.2276, 0.8484], ["N", 0.7971, 0.0745, 0.6465], ["O", 0.9616, 0.531, 0.814], ["Hf", 0.9794, 0.907, 0.7277], ["O", 0.021, 0.9627, 0.6635], ["O", 0.9126, 0.5907, 0.74], ["O", 0.3716, 0.0558, 0.5754], ["O", 0.9199, 0.0321, 0.9488], ["O", 0.0564, 0.5932, 0.6624], ["O", 0.8185, 0.6932, 0.8088], ["Hf", 0.9419, 0.4302, 0.553], ["O", 0.5838, 0.4807, 0.5807], ["O", 0.8848, 0.3668, 0.8463], ["O", 0.5824, 0.4839, 0.4982], ["O", 0.7386, 0.3992, 0.7431], ["Al", 0.5837, 0.8901, 0.8478], ["O", 0.0036, 0.1186, 0.6], ["Hf", 0.5113, 0.8118, 0.5416], ["Hf", 0.0318, 0.3751, 0.8137], ["O", 0.7382, 0.8745, 0.8641], ["Hf", 0.0158, 0.6712, 0.7827], ["Hf", 0.8264, 0.2771, 0.8962], ["N", 0.1699, 0.1141, 0.9519], ["O", 0.5055, 0.3016, 0.9214], ["O", 0.9158, 0.0981, 0.7248], ["N", 0.4492, 0.4027, 0.8113], ["N", 0.9881, 0.8758, 0.7904], ["O", 0.4873, 0.7869, 0.8237], ["Hf", 0.0682, 0.1689, 0.5443], ["Hf", 0.3529, 0.7518, 0.7823], ["N", 0.3353, 0.4736, 0.5769], ["O", 0.0802, 0.5361, 0.5723], ["N", 0.1744, 0.6159, 0.7664], ["O", 0.0428, 0.7617, 0.596], ["Al", 0.2991, 0.3265, 0.5951], ["N", 0.6875, 0.92, 0.9444], ["N", 0.7265, 0.3223, 0.6273], ["O", 0.9232, 0.2605, 0.5445], ["Al", 0.003, 0.2093, 0.7408], ["O", 0.7192, 0.41, 0.8928], ["Hf", 0.708, 0.9812, 0.6081], ["Hf", 0.2506, 0.5284, 0.8765], ["Hf", 0.7216, 0.7356, 0.9204], ["N", 0.8032, 0.8965, 0.7351], ["N", 0.2783, 0.3051, 0.7674], ["N", 0.393, 0.8618, 0.9629], ["Hf", 0.2851, 0.0157, 0.5254], ["O", 0.9761, 0.3574, 0.748], ["Al", 0.7847, 0.0474, 0.7035], ["Hf", 0.8443, 0.2034, 0.605], ["O", 0.6522, 0.6296, 0.872], ["O", 0.0276, 0.1946, 0.7938], ["O", 0.9405, 0.3585, 0.6115], ["N", 0.3728, 0.1155, 0.7084], ["N", 0.6192, 0.7091, 0.5151], ["Al", 0.1085, 0.6308, 0.6136], ["O", 0.5637, 0.0743, 0.6066], ["O", 0.5368, 0.0063, 0.8785], ["O", 0.2442, 0.6538, 0.6296], ["Hf", 0.5287, 0.1233, 0.5478], ["O", 0.7072, 0.1525, 0.9099], ["Al", 0.8268, 0.4393, 0.6318], ["Hf", 0.2685, 0.7309, 0.9468], ["Hf", 0.5859, 0.4279, 0.761], ["Hf", 0.069, 0.9835, 0.9234], ["O", 0.3249, 0.6959, 0.8923], ["Hf", 0.5648, 0.3917, 0.8628], ["O", 0.1191, 0.1927, 0.7041], ["O", 0.1822, 0.1333, 0.496], ["O", 0.1117, 0.6833, 0.9686], ["N", 0.6388, 0.6583, 0.9678], ["O", 0.9221, 0.2907, 0.9439], ["O", 0.1522, 0.8361, 0.9154], ["O", 0.4939, 0.5808, 0.7578], ["O", 0.3088, 0.5552, 0.95], ["Hf", 0.4838, 0.6666, 0.8674], ["Hf", 0.0105, 0.7042, 0.9077], ["O", 0.0546, 0.4168, 0.505], ["Hf", 0.1941, 0.629, 0.7039], ["O", 0.5324, 0.2609, 0.7532], ["O", 0.8223, 0.5388, 0.5892], ["O", 0.1847, 0.4484, 0.8265], ["O", 0.1074, 0.5679, 0.9], ["O", 0.801, 0.4399, 0.5132], ["Hf", 0.2083, 0.4743, 0.5287], ["Al", 0.843, 0.99, 0.5315], ["O", 0.755, 0.0918, 0.561], ["Hf", 0.4005, 0.0956, 0.6381], ["O", 0.5713, 0.9737, 0.5219], ["O", 0.954, 0.8938, 0.8843], ["O", 0.3331, 0.1765, 0.8535], ["O", 0.5139, 0.2269, 0.6635], ["O", 0.3831, 0.3692, 0.9852], ["Hf", 0.4116, 0.2421, 0.8025], ["Al", 0.9272, 0.6403, 0.6867], ["O", 0.2426, 0.0199, 0.6495], ["O", 0.549, 0.8023, 0.9002], ["O", 0.9646, 0.0594, 0.5132], ["O", 0.664, 0.4651, 0.8161], ["Hf", 0.3039, 0.4786, 0.7771], ["O", 0.4393, 0.8999, 0.7534], ["O", 0.8582, 0.631, 0.8947], ["Hf", 0.5697, 0.3663, 0.6357], ["Hf", 0.3257, 0.9266, 0.7076], ["Hf", 0.0266, 0.9446, 0.6028], ["O", 0.4073, 0.1259, 0.5018], ["O", 0.4354, 0.9231, 0.6569], ["O", 0.4494, 0.5013, 0.8917]]}, "definitions": "The barrier for holes is the channel's valence edge less the insulator's, and that for electrons is the insulator's conduction edge less the channel's. By our own rule, the glass's valence edge passes over one filled level for every 20 anions, which in oxides usually puts it 0.2 to 0.7 eV under the highest, and with nitrogen can put it further. Its conduction edge passes over up to as many empty levels that are spread over fewer than ten atoms.", "run_times": ["r²SCAN and HSE06 on the channel's crystal in our DFT code (8 atoms): 28 s on 16 vCPUs (AMD EPYC).", "melt, quench and vibrations of the glass with PET-MAD, 6 runs (107 atoms): 1,385 to 3,462 s each on 4 vCPUs (AMD EPYC, Intel Xeon).", "r²SCAN relaxation of the glass in our DFT code, 6 runs (107 atoms): 176 to 462 s each on 16 vCPUs (AMD EPYC, Intel Xeon).", "levels of the glass in our DFT code, once with HSE06 and twice with dielectric-dependent PBE0, 6 runs (107 atoms): 370 to 725 s each on 16 vCPUs (AMD EPYC, Intel Xeon).", "melt and quench of the insulator on the channel with PET-MAD, 10 runs (249 atoms): 1,075 to 2,695 s each on 16 vCPUs (AMD EPYC, Intel Xeon).", "r²SCAN relaxation of the stack in our DFT code, 10 runs (249 atoms): 349 to 928 s each on 16 vCPUs (AMD EPYC, Intel Xeon)."]}